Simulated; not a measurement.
{"film": "amorphous TiSi₂O₆", "guest": "Pb", "charge": "+2", "method": "Plane-wave PAW DFT in our DFT code, at Γ, in fixed periodic cells with one added atom of the guest. Many starts were proposed by a learned potential, and r²SCAN found every structure here, with a cutoff of 330 eV, coarse grids and a held total spin. Energies are single points at those structures, with a free spin and the program's search for lower electronic states, in r²SCAN, r²SCAN+rVV10 and PBEsol at 570 eV, and in HSE06 and DD-PBE0 at 510 eV. (The cutoffs are smooth, and the program's warnings quote their upper ends, 10% higher.) Another method may prefer another site, spin or path than r²SCAN's. DD-PBE0 is PBE0 with 1/ε∞ of exact exchange, here 0.37. A full shell with a wide gap was tested for a magnetic state only in r²SCAN. There is no spin–orbit coupling, and no thermal or zero-point term. A cell's highest filled and lowest empty Kohn–Sham levels are given where they lie at the guest, shifted for its images, which can put them outside the gap.", "cells": "The film is modelled by 5 periodic cells, with no surface, which were chosen from 8 for a low energy and a wide gap. They were quenched from the melt, with springs to keep hot anions from pairing: 3 by the learned potential NEP89, under 1 GPa, at a median of about 10 K/ps and 2 by the learned potential PET-MAD-S 1.6 at a median of about 300 K/ps. The learned potential PET-MAD-S 1.6 then annealed each briefly and kept whichever of 210 or more local disturbances lowered it, and r²SCAN+rVV10 relaxed it to zero stress. This record uses 2 of them.", "check_against_measurements": "This film and charge haven't been checked. In the method's main check, which it missed, singly charged ions' barriers in SiO₂ and As₂Se₃ were about a quarter too low. Six looser comparisons were from 56% too low to 31% too high, and four disputed or doubtful measurements were missed by factors of 2 to 9.", "known_errors": "Cells' barriers scatter by a median 21% of their mean. A missed chain leaves a barrier too high, and a missed site too low. Searched twice as hard from another seed, 11 barriers under 2.8 eV moved by a mean of 7% (37% at worst). Higher ones are usually too high: 11 moved by a mean of 12% (39% at worst), mostly downwards. The RPA, at r²SCAN's structures, differed from 113 full shells' barriers by a mean of 4%, and VASP's r²SCAN from 14 barriers by 1%. In cells four times as large, 9 barriers at charge +1 moved by a mean of 1.4%, and 3 other saddles weren't found again. Real films have rarer and deeper traps, and other defects, than a few small cells do.", "film_alone": {"atoms_in_a_cell": {"O": 72, "Si": 24, "Ti": 12}, "density_g_per_cm3": 2.47, "r²SCAN_permittivity_at_Γ_as_a_median_of_three_cells": {"static": 5.7, "optical": 2.7}, "gap_at_Γ_eV": {"r²SCAN": 3.78, "r²SCAN+rVV10": 3.78, "PBEsol": 3.38, "HSE06": 5.08, "DD-PBE0": 7.1}}, "definitions": "A cell's barrier is the highest top on the lowest chain of hops found that takes the guest from its lowest site to a site at least 10 Å away, and counts from the lowest site. The search, in r²SCAN, pulled the guest from the low sites in many directions, ran elastic bands between some of them, converged the saddles that mattered, and relaxed to both sides of each. The other methods were run only at the first site and r²SCAN's one or two highest tops, so they can miss their own highest. It's that atom's own barrier, with no field and no other defect. The charge is the whole cell's, and the barrier has no correction for its images. The film's strain energy is that of its atoms as they stand, with the guest taken away, over the untouched film. Its lasting change compares the last site with the first, each emptied and relaxed. Two of the film's atoms count as bonded up to 0.33 Å over their covalent radii's sum, unless both are Si, Ge, B or P and they share two or more N, O or C neighbours. A bond is listed as broken or made only if their distance also changes by over 0.5 Å, and a metal's contacts with metals, Si or Ge aren't listed.", "this_charge's_mean_energy_over_the_stablest_at_mid-gap_eV": {"r²SCAN": 0.0, "HSE06": 0.0}, "mean_barrier_eV": {"r²SCAN": 1.93, "r²SCAN+rVV10": 1.88, "PBEsol": 1.71, "HSE06": 2.11, "DD-PBE0": 2.2}, "methods_spread_percent_of_r²SCAN's": 25, "methods_agree_on_the_cells'_order": true, "rates": {"about": "log₁₀ of the rate a second of such a move, from each method's mean barrier, with an assumed prefactor of 10¹³ a second, no field, and the film and the charge unchanged. An error of 0.2 eV is 1.5 powers of ten at 400 °C.", "100 °C": {"r²SCAN": -13.1, "r²SCAN+rVV10": -12.4, "PBEsol": -10.1, "HSE06": -15.5, "DD-PBE0": -16.7, "r²SCAN's_slowest_and_fastest_cells": [-16.5, -9.8]}, "400 °C": {"r²SCAN": -1.4, "r²SCAN+rVV10": -1.1, "PBEsol": 0.2, "HSE06": -2.8, "DD-PBE0": -3.5, "r²SCAN's_slowest_and_fastest_cells": [-3.4, 0.4]}}, "by_cell": {"cell 1": {"search": "201 pulls and 10 bands met 53 sites and 15 converged saddles, in 5,770 force calls, of which the last 3,715 gained little or nothing.", "barrier_eV": {"r²SCAN": 1.68, "r²SCAN+rVV10": 1.63, "PBEsol": 1.45, "HSE06": 1.84, "DD-PBE0": 1.88}, "r²SCAN": {"lowest_site": {"film's_bonds_changed": {"broken": {"Si–O": 1, "Ti–O": 1}, "made": {"Ti–O": 1}}, "neighbours_Å": "O 2.25, O 2.55, O 2.62", "guest's_Bader_charge_e": 1.52, "cell's_moment_μB": 0, "film's_strain_energy_eV": 1.61, "atoms_within_3.6_Å_of_the_guest_xyz": "O -1.01 1.77 -0.96; O 1.16 1.48 1.72; O 1.30 1.30 -1.86; O -1.37 1.76 1.64; O -1.89 -1.43 -1.78; O -0.73 -2.90 0.08; O -2.64 -1.21 0.75; Si 0.11 2.43 -1.92; Si -0.17 1.54 2.68; Si -2.17 -2.25 -0.40; O 2.48 -0.95 -1.75; O -0.27 0.07 3.34; Si 2.18 0.26 -2.77"}, "highest_top": {"distance_from_the_lowest_site_Å": 6.9, "film's_bonds_changed_since_then": {"made": {"Ti–O": 2}}, "neighbours_Å": "O 2.27, O 2.43, O 2.62, O 2.66", "guest's_Bader_charge_e": 1.48, "cell's_moment_μB": 0, "film's_strain_energy_eV": 2.49, "atoms_within_3.6_Å_of_the_guest_xyz": "O -0.47 -1.84 -1.25; O 1.57 -1.80 0.45; O -1.37 2.17 -0.55; O -2.39 -0.10 -1.15; O 1.95 0.39 1.94; O 2.84 0.20 -0.47; Si 2.67 -0.71 0.90; Si -2.10 -1.73 -1.25; Si -2.14 1.39 -1.77; O 0.46 2.91 1.14; O -0.65 -0.57 3.07; O -1.08 1.27 -2.99; O -2.59 -2.40 0.16; Si -0.85 3.45 0.32"}, "hops": [{"top_eV": 1.31, "neighbours_at_the_top_Å": "O 2.40, O 2.51", "next_site_eV": 0.93, "neighbours_there_Å": "O 2.42, O 2.51, O 2.55, O 2.69", "guest_moves_Å": 4.6, "film's_largest_move_Å": 0.6}, {"top_eV": 1.38, "neighbours_at_the_top_Å": "O 2.40, O 2.46", "next_site_eV": 0.07, "neighbours_there_Å": "O 2.27, O 2.61, O 2.67, O 2.67", "guest_moves_Å": 4.7, "film's_largest_move_Å": 0.6, "lesser_sites_passed": 1}, {"top_eV": 1.55, "neighbours_at_the_top_Å": "O 2.43, O 2.47, O 2.51", "next_site_eV": 0.44, "neighbours_there_Å": "O 2.39, O 2.58, O 2.63", "guest_moves_Å": 5.0, "film's_largest_move_Å": 0.8, "lesser_sites_passed": 1}, {"top_eV": 1.35, "neighbours_at_the_top_Å": "O 2.30, O 2.46, O 2.53, O 2.58", "next_site_eV": 0.29, "neighbours_there_Å": "O 2.47, O 2.53, O 2.57, O 2.58, O 2.58", "guest_moves_Å": 5.0, "film's_largest_move_Å": 0.6, "lesser_sites_passed": 2}, {"top_eV": 1.68, "neighbours_at_the_top_Å": "O 2.27, O 2.43, O 2.62, O 2.66", "next_site_eV": 0.93, "neighbours_there_Å": "O 2.42, O 2.51, O 2.55, O 2.69", "guest_moves_Å": 4.8, "film's_largest_move_Å": 1.5, "lesser_sites_passed": 3}, {"top_eV": 1.31, "neighbours_at_the_top_Å": "O 2.40, O 2.51", "next_site_eV": 0.0, "neighbours_there_Å": "O 2.25, O 2.55, O 2.62", "guest_moves_Å": 4.6, "film's_largest_move_Å": 0.6}], "film's_bonds_changed_at_the_end": "none", "lasting_change_in_the_film_eV": 0.0}}, "cell 2": {"search": "169 pulls and 10 bands met 64 sites and 20 converged saddles, in 6,290 force calls, of which the last 4,111 gained little or nothing.", "barrier_eV": {"r²SCAN": 2.18, "r²SCAN+rVV10": 2.13, "PBEsol": 1.96, "HSE06": 2.39, "DD-PBE0": 2.52}, "r²SCAN": {"lowest_site": {"film's_bonds_changed": {"broken": {"Ti–O": 2}, "made": {"Ti–O": 4}}, "neighbours_Å": "O 2.34, O 2.34, O 2.71", "guest's_Bader_charge_e": 1.57, "cell's_moment_μB": 0, "film's_strain_energy_eV": 2.26, "atoms_within_3.6_Å_of_the_guest_xyz": "O -0.01 1.64 -1.66; O -0.23 -1.82 -1.45; O -2.29 0.38 -1.41; O 2.88 -0.55 0.56; O -2.18 -0.79 2.03; O -0.46 3.03 1.39; O 0.11 -0.89 3.32; Ti -1.52 1.15 -2.93; O 2.37 1.68 1.99"}, "highest_top": {"distance_from_the_lowest_site_Å": 8.0, "film's_bonds_changed_since_then": {"broken": {"Ti–O": 1}, "made": {"Ti–O": 1}}, "neighbours_Å": "O 2.34, O 2.67, O 2.71", "guest's_Bader_charge_e": 1.54, "cell's_moment_μB": 0, "film's_strain_energy_eV": 3.19, "atoms_within_3.6_Å_of_the_guest_xyz": "O 2.28 -0.46 0.21; O 0.91 1.88 -1.66; O -0.08 -2.59 0.79; O 1.52 -0.51 -2.25; O -0.90 2.70 -0.06; O -1.87 -1.12 1.87; O -2.62 -0.69 -1.17; Si 0.92 0.84 -2.96; Si -1.62 -2.65 1.37; Si 2.94 -0.54 1.71; Si 0.28 3.28 -1.05; O 2.19 0.56 2.63; Ti 2.85 -1.51 -1.39; O -0.58 0.49 -3.44"}, "hops": [{"top_eV": 0.56, "neighbours_at_the_top_Å": "O 2.28, O 2.31, O 2.62", "next_site_eV": 0.14, "neighbours_there_Å": "O 2.33, O 2.39, O 2.42, O 2.70", "guest_moves_Å": 2.5, "film's_largest_move_Å": 0.8, "lesser_sites_passed": 1}, {"top_eV": 1.73, "neighbours_at_the_top_Å": "O 2.42, O 2.50, O 2.63", "next_site_eV": 0.88, "neighbours_there_Å": "O 2.53, O 2.56, O 2.56, O 2.61, O 2.68", "guest_moves_Å": 5.5, "film's_largest_move_Å": 0.9}, {"top_eV": 2.18, "neighbours_at_the_top_Å": "O 2.34, O 2.67, O 2.71", "next_site_eV": 0.04, "neighbours_there_Å": "O 2.35, O 2.53, O 2.70", "guest_moves_Å": 0.5, "film's_largest_move_Å": 1.9, "lesser_sites_passed": 1}, {"top_eV": 1.49, "top_is": "the highest point of a pull or a band, as no saddle converged", "neighbours_at_the_top_Å": "O 2.38, O 2.39, O 2.57, O 2.60, O 2.63, O 2.65", "next_site_eV": 1.44, "neighbours_there_Å": "O 2.38, O 2.45, O 2.56, O 2.59, O 2.59, O 2.71", "guest_moves_Å": 7.1, "film's_largest_move_Å": 0.9, "lesser_sites_passed": 3}], "film's_bonds_changed_at_the_end": {"broken": {"Ti–O": 3}, "made": {"Ti–O": 3}}, "lasting_change_in_the_film_eV": -0.76}}}, "run_times": ["further relaxations at one charge, in r²SCAN at the searches' cutoff, in our DFT code, 2 runs (109 atoms): 53 to 61 s each on one H100.", "a stretch of the search for hops, in r²SCAN at the searches' cutoff, in our DFT code, 2 runs (109 atoms): 693 to 697 s each on one H100.", "single points in r²SCAN, with the search for lower states, in our DFT code, 8 runs (108 to 109 atoms): 152 to 584 s each on 8 vCPUs (AMD EPYC 9755).", "single points in r²SCAN, then r²SCAN+rVV10, then PBEsol, with the search for lower states, in our DFT code, 5 runs (109 atoms): 137 to 204 s each on 8 vCPUs (AMD EPYC 9755).", "single points in HSE06, then DD-PBE0, with the search for lower states, in our DFT code, 5 runs (109 atoms): 17 to 32 s each on one H100.", "relaxations of the film with the guest taken out, in r²SCAN at the searches' cutoff, in our DFT code, 2 runs (108 atoms): 323 to 419 s each on 4 vCPUs (AMD EPYC 9755).", "bands that could complete a lower chain, in r²SCAN at the searches' cutoff, in our DFT code (109 atoms): 26 s on one H100."]}